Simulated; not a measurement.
{"material": "amorphous SiO₂/largely crystalline HfO₂ with an oxide layer of 75% Sm and 25% Ta", "family": "dipole layers between amorphous silica and largely crystalline hafnia", "design": {"dopant": "Sm", "codopant": "Ta", "share": 25}, "added_cations_1e14_per_cm2": {"Sm": 5.44, "Ta": 1.81}, "method": "Learned potentials made this structure. NEP89 quenched the two films, and PET-MAD relaxed them, and then, with every mass set to 25 u, melted the middle of the stack at 5000 K, held it at 3200 K for 4.5 ps, cooled it to 1400 K in 9 ps and then to 100 K, and relaxed it. r²SCAN in our DFT code at 500 eV (PAW, Γ point, dipole correction) then relaxed it for up to 12 steps, towards 0.12 eV/Å. Atoms tagged 0 stayed where the potentials put them, and those tagged 2 moved as one body. The undoped stacks' and crystalline oxides' values were calculated beforehand in our DFT code, with the same PAW files. A threshold shift is the vacuum step of a blank, which is the same stack with a layer of HfO₂, less this stack's. The learned potential is poor for open 4f shells, so it melted Y in place of Sm, and only the DFT relaxation tells the two apart. There Sm is trivalent, with its 4f electrons held in the core, so their levels are left out of the gap.", "check_against_measurements": "This method missed its check: for six elements, differences between mean shifts were 0.32 V off, where 0.25 was allowed and predicting no change gives 0.44. That supports a large change's direction, and not its size. The other quantities are unchecked. No measured shift was compared for Sm.", "limits": "There is no silicon channel, gate metal or fixed charge, and the layer was put at the interface by hand. The potentials have no explicit long-range electrostatics. PET-MAD's energies favour large dipoles more than r²SCAN's do, so it probably exaggerates differences between layers. The slab's free faces can set its gap. The melt's height is fixed by an assumed volume for each oxide, which the added thickness mostly repeats.", "note": "This is one small glass. Its step scatters from glass to glass by 0.6 to 1.2 V, depending on the layer, so only the mean of many is a prediction. A state's shares are as our DFT code divides it among the atoms, and another division would give other shares.", "caution": "Some of these results are doubtful; see the notes after them.", "zero_of_the_shifts": "The blank only adds HfO₂ to HfO₂, which should shift nothing, yet its vacuum step lies 0.26 ± 0.05 V from that of the stack with no layer, for an unknown cause. So the zero of these shifts is unsure by about that much, and those from the blank were mostly more negative than the measured ones.", "threshold_shift_of_all_cells_V": {"mean": -0.351, "standard_error": 0.07, "cells": 128, "mean_from_the_stack_with_no_layer": -0.087}, "r2SCAN": {"vacuum_step_hafnia_less_silica_eV": -0.799, "slab_gap_eV": 3.855, "highest_filled_state_shares": {"O": 0.95, "Si": 0.02, "Hf": 0.02, "Sm": 0.01, "Ta": 0.0}, "lowest_empty_state_shares": {"O": 0.37, "Si": 0.06, "Hf": 0.09, "Sm": 0.02, "Ta": 0.46}, "threshold_shift_V": -0.789, "largest_force_left_eV_per_angstrom": 0.095, "dopants": {"Sm": {"effective_coordination_number": 5.33, "oxygen_bond_angstrom": 2.341, "share_of_its_oxygens_on_Si": 0.57, "share_of_its_oxygens_on_Hf": 0.5}, "Ta": {"effective_coordination_number": 5.81, "oxygen_bond_angstrom": 2.003, "share_of_its_oxygens_on_Si": 0.18, "share_of_its_oxygens_on_Hf": 0.73}}, "Si_O_Si_bridges": 41, "oxygens_on_one_Si": 14, "O_O_bonds": 0}, "structure_from_the_learned_potentials": {"cell_angstrom": [10.5, 10.5, 29.0], "elements": "O Si O O Si O O O O O O O Si Si O O Si Si O O Si O O O O O O Si Si O Si Si O Si Si Si O Si O O O Si Si O O O O O Si Si O O Si Si O O O O O O Si O O O O Si O O O O Si O O O O Hf O O Hf O O O O O O O Hf O O O O O O Hf O O O O Hf O O O Hf Hf O O Hf Hf O O O O O O O O Hf O Hf O Hf Hf O Hf O Hf O Hf O Hf Hf O Hf O O Hf O Hf Hf O O Hf O Hf O O Sm O Sm Ta Sm Sm O O O O Ta Sm O O O O Sm O O O", "tags": "1110101000100111000001001001111110110001010111110001001000010100101100101222221122111122212121221122121111222111111212221222212121112121222112111111111111111111111111", "positions_angstrom": [[2.402, 5.746, 9.787], [2.258, 6.763, 11.087], [6.116, 3.8, 12.013], [10.174, 3.996, 5.152], [4.492, 3.785, 15.49], [6.128, 1.006, 5.63], [5.65, 2.184, 9.908], [4.032, 7.667, 8.253], [0.287, 7.834, 7.467], [8.171, 8.088, 7.817], [8.886, 5.669, 17.99], [9.475, 1.37, 5.543], [5.433, 10.312, 6.524], [3.559, 4.687, 9.439], [9.89, 8.629, 9.804], [8.825, 7.611, 11.996], [9.619, 8.668, 8.217], [2.504, 10.096, 6.785], [2.319, 4.42, 5.53], [2.261, 8.677, 5.983], [0.765, 8.012, 5.923], [7.1, 7.106, 9.914], [1.303, 0.606, 6.412], [10.314, 9.224, 5.312], [9.882, 2.217, 11.742], [5.412, 8.695, 6.206], [7.575, 3.194, 5.454], [6.888, 9.76, 15.845], [5.873, 10.218, 11.01], [5.191, 4.879, 9.692], [7.256, 7.526, 11.462], [7.211, 4.85, 12.633], [10.189, 4.093, 9.769], [4.936, 7.294, 6.949], [5.265, 3.531, 10.659], [9.983, 3.759, 11.37], [6.409, 2.52, 7.756], [6.594, 1.3, 8.817], [6.242, 6.45, 7.396], [3.571, 3.552, 10.752], [8.523, 5.543, 8.375], [10.18, 8.364, 11.373], [10.264, 0.127, 6.196], [7.151, 0.388, 10.111], [0.626, 4.387, 12.369], [3.084, 6.118, 12.266], [6.566, 8.938, 11.732], [2.288, 1.668, 13.925], [9.132, 2.937, 5.86], [0.816, 5.0, 5.784], [6.099, 10.469, 8.007], [2.679, 8.206, 10.478], [6.217, 2.586, 6.131], [9.75, 4.507, 8.249], [0.699, 7.068, 11.589], [9.269, 3.171, 7.464], [0.504, 5.069, 7.382], [4.152, 6.164, 6.072], [0.719, 6.55, 5.22], [4.726, 9.66, 9.979], [3.755, 4.588, 6.303], [6.628, 0.493, 16.916], [2.544, 9.824, 8.377], [3.454, 4.271, 7.867], [0.097, 9.594, 12.26], [7.463, 6.754, 8.389], [8.649, 4.662, 11.842], [4.179, 5.32, 14.956], [3.888, 0.28, 6.383], [4.923, 3.544, 5.804], [3.524, 8.858, 9.278], [9.679, 10.195, 7.659], [1.308, 0.507, 19.695], [2.7, 2.384, 21.828], [10.475, 2.376, 22.023], [4.105, 7.626, 22.318], [2.733, 0.627, 23.779], [7.984, 0.628, 23.78], [10.332, 4.068, 18.398], [7.67, 4.897, 14.18], [10.468, 5.872, 22.028], [7.978, 4.127, 23.794], [3.566, 5.475, 17.991], [6.046, 9.68, 19.007], [1.518, 7.692, 16.132], [3.655, 9.422, 18.062], [9.352, 4.123, 22.319], [2.729, 4.124, 23.789], [0.294, 0.621, 23.838], [1.304, 4.142, 19.827], [2.692, 5.87, 21.831], [6.074, 2.139, 18.952], [7.942, 5.87, 21.833], [7.755, 5.93, 19.704], [7.951, 2.386, 21.833], [10.475, 9.371, 22.02], [8.864, 2.658, 18.008], [3.89, 7.5, 16.475], [1.442, 2.375, 23.411], [7.981, 7.624, 23.784], [6.586, 8.259, 16.596], [5.54, 7.63, 23.848], [5.259, 7.853, 18.419], [1.892, 1.801, 16.096], [4.701, 2.741, 14.28], [9.19, 4.135, 20.159], [4.105, 4.127, 22.318], [6.693, 2.378, 23.415], [5.221, 9.375, 22.027], [0.028, 1.713, 15.334], [6.653, 7.583, 19.901], [3.9, 7.544, 20.053], [1.433, 7.677, 19.254], [3.852, 4.219, 20.217], [6.652, 4.252, 19.972], [0.29, 7.624, 23.843], [5.13, 4.051, 18.629], [5.544, 0.627, 23.841], [9.356, 7.622, 22.316], [5.538, 4.127, 23.847], [7.959, 9.24, 19.715], [4.11, 0.629, 22.315], [2.729, 7.623, 23.786], [6.688, 5.876, 23.419], [5.226, 2.379, 22.026], [7.847, 2.497, 19.74], [5.218, 5.878, 22.032], [4.337, 0.675, 13.994], [2.699, 9.374, 21.83], [2.435, 9.415, 19.766], [2.444, 5.874, 19.638], [9.135, 7.546, 20.188], [1.441, 9.371, 23.411], [5.792, 10.021, 14.68], [7.951, 9.374, 21.831], [2.334, 2.246, 19.68], [0.287, 4.122, 23.845], [9.362, 0.623, 22.313], [6.691, 9.375, 23.413], [3.844, 0.603, 20.141], [3.746, 0.67, 16.195], [1.437, 5.871, 23.415], [8.656, 0.654, 20.145], [4.961, 0.705, 18.095], [6.614, 6.338, 12.333], [6.169, 5.956, 18.124], [10.005, 6.003, 13.7], [1.101, 5.528, 17.546], [9.376, 0.669, 16.947], [2.597, 5.973, 16.216], [7.284, 6.059, 16.115], [0.253, 0.985, 13.252], [1.475, 5.513, 14.694], [5.099, 0.568, 12.146], [3.692, 2.406, 18.231], [3.068, 9.522, 14.34], [2.821, 9.191, 16.133], [2.685, 4.269, 13.226], [9.246, 6.767, 15.549], [1.309, 10.274, 16.649], [1.02, 2.474, 17.85], [8.427, 9.985, 15.406], [10.241, 7.477, 17.503], [2.89, 3.62, 15.968], [9.13, 9.284, 18.102], [5.634, 3.827, 16.606]]}, "structure_after_r2SCAN": {"cell_angstrom": [10.5, 10.5, 29.0], "elements": "O Si O O Si O O O O O O O Si Si O O Si Si O O Si O O O O O O Si Si O Si Si O Si Si Si O Si O O O Si Si O O O O O Si Si O O Si Si O O O O O O Si O O O O Si O O O O Si O O O O Hf O O Hf O O O O O O O Hf O O O O O O Hf O O O O Hf O O O Hf Hf O O Hf Hf O O O O O O O O Hf O Hf O Hf Hf O Hf O Hf O Hf O Hf Hf O Hf O O Hf O Hf Hf O O Hf O Hf O O Sm O Sm Ta Sm Sm O O O O Ta Sm O O O O Sm O O O", "tags": "1110101000100111000001001001111110110001010111110001001000010100101100101222221122111122212121221122121111222111111212221222212121112121222112111111111111111111111111", "positions_angstrom": [[2.369, 5.762, 9.707], [2.251, 6.743, 11.032], [6.051, 3.748, 11.938], [10.174, 3.996, 5.152], [4.463, 3.713, 15.307], [6.128, 1.006, 5.63], [5.591, 2.15, 9.856], [4.032, 7.667, 8.253], [0.287, 7.834, 7.467], [8.171, 8.088, 7.817], [8.79, 5.615, 17.748], [9.475, 1.37, 5.543], [5.433, 10.312, 6.524], [3.527, 4.701, 9.416], [9.89, 8.618, 9.79], [8.808, 7.546, 11.927], [9.619, 8.668, 8.217], [2.504, 10.096, 6.785], [2.319, 4.42, 5.53], [2.261, 8.677, 5.983], [0.765, 8.012, 5.923], [7.051, 7.076, 9.904], [1.303, 0.606, 6.412], [10.314, 9.224, 5.312], [9.533, 2.079, 11.452], [5.412, 8.695, 6.206], [7.575, 3.194, 5.454], [6.838, 9.718, 15.619], [5.897, 10.184, 10.96], [5.154, 4.881, 9.684], [7.23, 7.485, 11.448], [7.185, 4.76, 12.513], [10.238, 4.064, 9.717], [4.936, 7.294, 6.949], [5.21, 3.497, 10.589], [9.843, 3.616, 11.235], [6.409, 2.52, 7.756], [6.594, 1.3, 8.817], [6.242, 6.45, 7.396], [3.515, 3.513, 10.663], [8.523, 5.543, 8.375], [10.171, 8.284, 11.334], [10.264, 0.127, 6.196], [7.165, 0.392, 10.093], [0.503, 4.037, 12.304], [3.073, 6.049, 12.173], [6.573, 8.912, 11.713], [2.235, 1.59, 13.754], [9.132, 2.937, 5.86], [0.816, 5.0, 5.784], [6.099, 10.469, 8.007], [2.658, 8.207, 10.469], [6.217, 2.586, 6.131], [9.75, 4.507, 8.249], [0.67, 6.968, 11.497], [9.269, 3.171, 7.464], [0.504, 5.069, 7.382], [4.152, 6.164, 6.072], [0.719, 6.55, 5.22], [4.75, 9.611, 9.945], [3.755, 4.588, 6.303], [6.582, 0.455, 16.692], [2.544, 9.824, 8.377], [3.454, 4.271, 7.867], [0.119, 9.473, 12.245], [7.463, 6.754, 8.389], [8.568, 4.628, 11.628], [4.224, 5.274, 14.831], [3.888, 0.28, 6.383], [4.923, 3.544, 5.804], [3.516, 8.848, 9.271], [9.679, 10.195, 7.659], [1.2, 0.443, 19.437], [2.599, 2.329, 21.561], [10.374, 2.32, 21.756], [4.003, 7.57, 22.051], [2.632, 0.572, 23.512], [7.883, 0.572, 23.513], [10.225, 4.047, 18.161], [7.69, 4.669, 14.023], [10.367, 5.817, 21.76], [7.877, 4.071, 23.527], [3.488, 5.407, 17.763], [5.926, 9.637, 18.776], [1.472, 7.612, 15.819], [3.563, 9.372, 17.804], [9.25, 4.067, 22.052], [2.627, 4.069, 23.522], [0.193, 0.566, 23.571], [1.198, 4.104, 19.587], [2.591, 5.815, 21.564], [5.947, 2.085, 18.741], [7.841, 5.815, 21.566], [7.654, 5.884, 19.455], [7.85, 2.331, 21.566], [10.374, 9.315, 21.752], [8.705, 2.715, 17.754], [3.829, 7.446, 16.265], [1.341, 2.32, 23.144], [7.88, 7.568, 23.517], [6.498, 8.243, 16.384], [5.439, 7.575, 23.581], [5.155, 7.809, 18.188], [1.835, 1.752, 15.928], [4.644, 2.689, 14.078], [9.091, 4.09, 19.914], [4.003, 4.071, 22.051], [6.592, 2.323, 23.148], [5.12, 9.32, 21.76], [-0.02, 1.816, 15.162], [6.551, 7.538, 19.657], [3.81, 7.49, 19.805], [1.369, 7.624, 19.004], [3.734, 4.13, 19.959], [6.549, 4.204, 19.746], [0.189, 7.568, 23.576], [5.039, 3.995, 18.414], [5.443, 0.571, 23.574], [9.255, 7.566, 22.048], [5.436, 4.071, 23.58], [7.834, 9.198, 19.466], [4.009, 0.573, 22.048], [2.628, 7.568, 23.519], [6.587, 5.82, 23.152], [5.124, 2.324, 21.759], [7.732, 2.463, 19.492], [5.117, 5.823, 21.765], [4.258, 0.61, 13.824], [2.598, 9.319, 21.563], [2.35, 9.374, 19.509], [2.345, 5.818, 19.395], [9.035, 7.498, 19.911], [1.34, 9.316, 23.144], [5.726, 9.964, 14.473], [7.85, 9.318, 21.564], [2.22, 2.195, 19.432], [0.186, 4.067, 23.578], [9.26, 0.568, 22.046], [6.59, 9.32, 23.146], [3.738, 0.551, 19.875], [3.69, 0.599, 15.961], [1.336, 5.815, 23.148], [8.553, 0.62, 19.85], [4.881, 0.654, 17.844], [6.617, 6.288, 12.339], [6.044, 5.894, 17.92], [9.967, 5.888, 13.528], [1.042, 5.457, 17.292], [9.27, 0.708, 16.767], [2.556, 5.906, 15.996], [7.118, 5.983, 15.86], [0.082, 0.995, 13.075], [1.464, 5.403, 14.489], [5.098, 0.582, 12.022], [3.546, 2.326, 17.95], [3.03, 9.434, 14.093], [2.752, 9.114, 15.879], [2.674, 4.051, 13.063], [9.118, 6.745, 15.318], [1.232, 10.215, 16.379], [0.887, 2.411, 17.647], [8.362, 9.95, 15.133], [10.142, 7.479, 17.256], [2.85, 3.567, 15.731], [8.955, 9.254, 17.85], [5.595, 3.69, 16.424]]}, "notes_on_the_results": {"known_limit": "Where our DFT code holds a lanthanide's 4f shell in the core, it uses pslibrary's PAW files with an added f projector. That projector was set by agreement with VASP, so a repeat in VASP isn't wholly independent. "}, "run_times": ["melt and quench of 2 cells with the learned potential PET-MAD, 64 runs (166 atoms): 3,091 to 5,809 s each on 4 vCPUs (AMD EPYC, Intel Xeon).", "r²SCAN relaxation in our DFT code, 128 runs (166 atoms): 147 to 1,119 s each on 16 vCPUs (AMD EPYC, Intel Xeon).", "HSE06 single point in our DFT code, 4 runs (166 atoms): 480 to 665 s each on 16 vCPUs (AMD EPYC)."]}